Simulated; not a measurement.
{"title": "First ligand exchange, on hydroxylated bixbyite In₂O₃(111), with 3.4 bridging OH per nm²: SiH₂Cl₂ binds at O–H and loses Cl as HCl", "sort": "first ligand exchange", "process": "Steps of this sort occur in a precursor's half-cycle of atomic layer deposition. These molecules and this surface are one of many combinations that were calculated for comparison, and need not be a working process.", "equation": "O–H* + SiH₂Cl₂ → O–SiH₂Cl* + HCl", "notation": "A star marks what is bound to the surface.", "surface": "hydroxylated bixbyite In₂O₃(111), with 3.4 bridging OH per nm²", "molecules": ["SiH₂Cl₂, dichlorosilane (DCS)", "HCl, hydrogen chloride"], "series": [{"series": "on several surfaces: SiH₂Cl₂ binds at X–H and loses Cl as HCl", "what_changes": "the surface", "here": "hydroxylated bixbyite In₂O₃(111), with 3.4 bridging OH per nm²"}, {"series": "on hydroxylated bixbyite In₂O₃(111), with 3.4 bridging OH per nm²: SiH₂L₂ binds at O–H and loses L as HL", "what_changes": "the ligand L", "here": "Cl"}, {"series": "on hydroxylated bixbyite In₂O₃(111), with 3.4 bridging OH per nm²: a precursor of Si binds at O–H and loses Cl as HCl", "what_changes": "the rest of the precursor", "here": "SiH₂Cl₂"}], "method": {"slab": "The slab was cut from the bulk crystal, with 3 trilayers, of which the lowest is held. Water was split on it, at places that were sought with the learned potential PET-MAD and ranked in r²SCAN+rVV10. Its back has the same ending, which is held too. The cell has r²SCAN+rVV10's own lattice constants. For this record DFT relaxed all but the 49 held atoms of the slab's 138 (In₄₈H₁₂O₇₈), in a periodic cell of 14.32 by 14.32 Å at 120° (1.78 nm²) that is 25 Å high. Any DFT that went into making the slab beforehand, as for its lattice constants, was done in our DFT code, another plane-wave PAW code.", "dft": "Plane-wave PAW DFT in VASP 6.6.1, with a cutoff of 500 eV, the Γ point alone, Gaussian smearing of 0.01 eV and a dipole correction. Each gas is one molecule in a box, at the same cutoff. The PAW datasets are VASP's Cl_h, H_GW, In_d, O_GW_new and Si, whose projectors are applied in real space on slabs. Structures were converged on r²SCAN+rVV10's own forces, to 0.03 eV/Å unless a doubt says otherwise, by our optimiser, in which a learned potential only chooses the next point. Each energy is then a single point from a fresh start, with its total moment held at a whole number. Where a closed shell on a slab had orbitals that polarise easily, or a narrow gap, a start with opposed moments was tried too, and a triplet if that won, if the gap was narrow or, in r²SCAN+rVV10, if one atom had filled and empty levels close together. A molecule with a small gap was tried at other total moments. Other methods began from r²SCAN+rVV10's moments, and on a slab kept an open shell's total. The lowest state is given, and that search can miss a lower one. The values in HSE06-D3(BJ), rev-vdW-DF2 and RPBE are such single points on r²SCAN+rVV10's structures, and not those methods' own minima or saddles. RPBE has no dispersion term, so can put a state that dispersion binds, as it does a large adsorbed molecule, far too high. Short launches in RPBE start each run, seed its spins, and print the charges of r²SCAN+rVV10's orbitals, which they then hold still. Their energies and forces, of which VASP can warn, aren't used.", "search": "Paths were searched with the potential PET-MAD (PET-MAD-S 1.6, learned from r²SCAN without spin), with D3(BJ) added. From 18 choices of reacting atoms it relaxed 224 poses with the bonds half made, tried to climb from 40 of them to saddles, and drove the bonds from 20 other starts, and found 13 paths, repeats included. The choices were of these sorts: at an OH bonded to two In, with that group's own hydrogen; at an OH bonded to three In, with that group's own hydrogen; at an OH bonded to three In, with the proton of a neighbour, an OH bonded to three In; at an OH bonded to three In, with the proton of a neighbour, an OH bonded to two In; at an OH bonded to two In, with the proton of a neighbour, an OH bonded to three In; at an O atom bonded to three In, with the proton of a neighbour, an OH bonded to two In. A second learned potential made 126 further searches for saddles and relaxed 200 poses of the adsorbed gas. 7 of the lowest paths were then tried in DFT. The record gives one that runs downhill from the gas if there is one, and otherwise the lowest, preferring those without side reactions. Each saddle has a negative curvature in DFT, and was followed down on both sides. A lower path, or another reaction altogether, may exist. Any barrier between the gas and the path's start wasn't searched for in DFT.", "zero_point_terms": "They are harmonic, from the vibrations of 13 atoms at and around the reacting bonds, with all the others held. Each is for r²SCAN+rVV10's own states, and needn't suit a method whose value is between others. DFT's are from central differences of 0.03 Å, which soften the turning of an X–H, so that a free H₂'s or HF's reads up to about 200i cm⁻¹. "}, "known_errors": ["This sort of step missed our check against measurements. Against 4 measured apparent activation energies, of silanes with silica's OH and of water with Al–CH₃, with zero-point terms added, r²SCAN+rVV10 was off by 0.27 eV on average (31% of their mean size), and too low in 2. On the same structures the error was 0.26 eV (30%) in HSE06-D3(BJ), 0.28 eV (33%) in rev-vdW-DF2, 0.48 eV (56%) in RPBE. Of 5 differences over 0.3 eV between those cases, r²SCAN+rVV10 had the right sign in 3, and was off by 0.45 eV (55%) on average. One reference was measured in supercritical CO₂, and one is our slope through two measured rates. No barrier of a metal precursor, or on a nitride, was checked. As a rough test of energies, one molecule's ligand exchanges in r²SCAN+rVV10 released this share of a whole cycle's measured heat, which includes the film's condensation: 72% for Al₂O₃. These checks, and any counts of repeated searches, are from calculations in our DFT code, another code. On our DFT code's structures for 81 cases, VASP's barriers and energies differed from that code's by a mean 0.016 eV in r²SCAN+rVV10 (1.4% of their mean size), by 0.009 eV or less in HSE06-D3(BJ) and RPBE (under 1%), and by 0.031 eV in rev-vdW-DF2 (3%). In the 38 quickest of 64 cases that were repeated whole, r²SCAN+rVV10's values differed by a median 0.013 eV (1%). But three of those searches ended with another path or site, and had values up to fourfold, or 1.5 eV, apart.", "In 97 random steps of this kind, searched with one potential, a second search with twice the tries found a path more than 0.1 eV lower, or one with no barrier, in 16, where barriers averaged 0.9 eV. Three slower ones hadn't ended, and neither search can find a mechanism that wasn't among its routes.", "In our DFT code, a finer k-mesh moved barriers and reaction energies by under 0.01 eV on average (under 1%), and by 0.17 eV at most.", "Energies are electronic ones, extrapolated to no smearing, with no zero-point, thermal or entropy terms and no spin–orbit coupling. They hold for this slab and coverage, and the slab's size wasn't varied for this case."], "doubts": ["Some of these results are doubtful; see the notes after them."], "reacting_bonds": {"site_and_mechanism": "at an OH bonded to two In, with the proton of a neighbour, an OH bonded to three In", "bonds_to_form": ["H134–Cl142", "Si139–O130"], "bonds_to_break": ["O128–H134", "Si139–Cl142"]}, "outcome": "One saddle was found on the path. After that the atoms had to be dragged into the product's bonding, and fell out of it when they were let go, so the path's end is no minimum. The path's largest rise is from the adsorbed complex to the products apart.", "values": [{"quantity": "barrier, for a part of the step", "definition": "The energy of the saddle less that of the adsorbed complex. The path itself starts 0.80 eV above the latter, and no barrier between those two was calculated.", "eV": null}, {"quantity": "saddle's energy from the gas, for a part of the step", "definition": "The energy of the saddle less that of the reactants apart. It's negative where the saddle lies below the gas's level.", "eV": null}, {"quantity": "largest rise", "definition": "Each method's own largest rise from one state to a later one, between the reactants and the products, among the states that it calculated. In r²SCAN+rVV10 it's from the adsorbed complex to the products apart.", "eV": {"r²SCAN+rVV10": 1.04, "HSE06-D3(BJ)": 1.08, "rev-vdW-DF2": 0.94, "RPBE": 0.74}, "agreement": "The slab's 3 methods with dispersion span 0.14 eV, or 13% of r²SCAN+rVV10's value.", "zero_point_term_to_add_eV": {"r²SCAN+rVV10": -0.14}}, {"quantity": "adsorption energy", "definition": "The energy of the adsorbed complex less that of the reactants apart. It's negative where the gas binds. The value includes a change of the surface's own, in which In114–O124 parted. Places near the reacting sites were searched, and DFT also began from the lowest pose of a separate search over the whole face.", "eV": {"r²SCAN+rVV10": -1.68, "HSE06-D3(BJ)": -1.84, "rev-vdW-DF2": -1.42, "RPBE": -0.35}, "agreement": "The slab's 3 methods with dispersion agree on the sign, and span 0.42 eV, or 25% of r²SCAN+rVV10's value. RPBE, without dispersion, has the same sign as r²SCAN+rVV10.", "zero_point_term_to_add_eV": {"r²SCAN+rVV10": 0.06}}, {"quantity": "reaction energy", "definition": "The energy of the products apart less that of the reactants apart. It's negative where the step releases energy. The surface after was relaxed from this path's end, and may not be in its lowest form.", "eV": {"r²SCAN+rVV10": -0.64, "HSE06-D3(BJ)": -0.76, "rev-vdW-DF2": -0.47, "RPBE": 0.12}, "agreement": "The slab's 3 methods with dispersion agree on the sign, and span 0.29 eV, or 45% of r²SCAN+rVV10's value. RPBE, without dispersion, has the opposite sign to r²SCAN+rVV10.", "zero_point_term_to_add_eV": {"r²SCAN+rVV10": -0.08}}, {"quantity": "reaction energy to the lowest product found", "definition": "The same equation's energy, to the lowest product of a separate search over sites and conformers, which a learned potential proposed and DFT relaxed. No path to that product was calculated. This case's series take this value. Its route or site, before it relaxed: at an OH bonded to two In, with that group's own hydrogen. In it O130 is bonded to Si139, In115 and In109; Si139 is bonded to H140, H141, O130 and Cl143.", "eV": {"r²SCAN+rVV10": -0.7, "HSE06-D3(BJ)": -0.79, "rev-vdW-DF2": -0.59, "RPBE": -0.09}, "agreement": "The slab's 3 methods with dispersion agree on the sign, and span 0.20 eV, or 29% of r²SCAN+rVV10's value. RPBE, without dispersion, has the same sign as r²SCAN+rVV10."}], "notes": ["Where two minima follow each other on the path, the saddle between them wasn't located. They can differ in conformation or in bonding.", "No rate is given, since the barrier or the vibrations that were calculated don't support one.", "HSE06-D3(BJ)'s exact exchange is on VASP's coarser grid (PRECFOCK = Fast). "], "states": {"about": "All of these are r²SCAN+rVV10's, unless a key names another method. An atom's number is its place in the cell, and a bonded neighbour is any atom within about 1.3 times the sum of the covalent radii, which at a saddle can be a mere contact. Energies count from the surface before the step, with any arriving gas far away. An imaginary wavenumber is from DFT's curvature along a direction that the optimiser's model gave, so its size is roughly a lower limit. Stiff vibrations are the harmonic ones above 1300 cm⁻¹, of the atoms around the reacting bonds alone. A slab's gap and edges are those of the whole thin slab at its k-points, surface states and underside included, so they aren't the material's own. Where a molecule has no bound empty level, its LUMO is a state of its box. The dipole is the whole cell's, and is positive where its positive end is on top. Bader's charges are from VASP's smooth valence density, in basins that critic2 found, and in tests lay up to 0.23 e from those of our DFT code (about 6% of Si's, and 10% of H's). ", "in_order": [{"state": "the surface before the step", "is": "a minimum", "stiff_vibrations_per_cm": [3790, 3809], "bonded_neighbours_Å": {"O128": "H134 0.96, In108 2.28, In115 2.31, In105 2.43", "O130": "H138 0.96, In115 2.25, In109 2.29", "H134": "O128 0.96"}, "bader_charges_e": {"O128": -1.32, "O130": -1.32, "H134": 0.64}, "gap_eV": {"r²SCAN+rVV10": 1.73, "HSE06-D3(BJ)": 2.7}, "band_edges_from_the_vacuum_eV": {"r²SCAN+rVV10": {"highest_filled": -5.78, "lowest_empty": -4.04}, "HSE06-D3(BJ)": {"highest_filled": -6.47, "lowest_empty": -3.77}}, "dipole_e_Å": -0.02}, {"state": "the arriving gas", "is": "a molecule of SiH₂Cl₂", "lengths_Å": {"Si139–Cl142": 2.04}, "stiff_vibrations_per_cm": [2263, 2276], "bonded_neighbours_Å": {"Si139": "H140 1.47, H141 1.47, Cl142 2.04, Cl143 2.04", "Cl142": "Si139 2.04"}, "bader_charges_e": {"Si139": 2.75, "Cl142": -0.75}, "homo_lumo_gap_eV": {"r²SCAN+rVV10": 7.39, "HSE06-D3(BJ)": 8.03}}, {"state": "the adsorbed complex", "is": "a minimum off the path, the lowest that was found with the gas whole, which may lie at another site", "energy_eV": -1.68, "lengths_Å": {"Si139–Cl142": 2.32, "Si139–O124": 1.64, "Cl143–In114": 2.56}, "stiff_vibrations_per_cm": [2227, 2295, 3659, 3772], "bonded_neighbours_Å": {"In114": "O122 2.09, O123 2.11, O89 2.14, O95 2.22, Cl143 2.56", "O124": "Si139 1.64, In115 2.22, In107 2.27", "Si139": "H141 1.47, H140 1.47, O124 1.64, Cl142 2.32, Cl143 2.40", "Cl142": "Si139 2.32", "Cl143": "Si139 2.40, In114 2.56"}, "bader_charges_e": {"In114": 1.85, "O124": -1.49, "Si139": 2.78, "Cl142": -0.76, "Cl143": -0.68, "sum over the atoms from the gas": 0.09}, "gap_eV": {"r²SCAN+rVV10": 1.77, "HSE06-D3(BJ)": 2.73}, "dipole_e_Å": -0.79, "other_bonds_since_the_reactants": "In114–Cl143 and O124–Si139 formed, and In114–O124 parted"}, {"state": "the path's start", "is": "a minimum", "energy_eV": -0.88, "lengths_Å": {"H134–Cl142": 4.06, "Si139–O130": 1.72, "O128–H134": 0.97, "Si139–Cl142": 2.2}, "other_bonds_since_the_reactants": "In104–H140 formed, and In109–O130 parted"}, {"state": "the saddle", "is": "a saddle", "lengths_Å": {"H134–Cl142": 2.25, "Si139–O130": 1.71, "O128–H134": 0.98, "Si139–Cl142": 2.59}, "angles_deg": {"O128–H134–Cl142": 154, "Si139–Cl142–H134": 74, "Cl142–Si139–O130": 77}, "stiff_vibrations_per_cm": [1901, 2286, 3369, 3421], "bonded_neighbours_Å": {"O128": "H134 0.98, In108 2.19, In115 2.29, In105 2.40", "O130": "H138 0.99, Si139 1.71, In115 2.29", "H134": "O128 0.98", "Si139": "H141 1.47, H140 1.53, O130 1.71, Cl143 2.07, Cl142 2.59", "Cl142": "Si139 2.59"}, "bader_charges_e": {"O128": -1.35, "O130": -1.48, "H134": 0.67, "Si139": 2.78, "Cl142": -0.74}, "gap_eV": {"r²SCAN+rVV10": 1.68, "HSE06-D3(BJ)": 2.57}, "dipole_e_Å": -1.04, "other_bonds_since_the_reactants": "In109–O130 parted"}, {"state": "intermediate 1", "is": "a minimum", "energy_eV": -1.48, "lengths_Å": {"H134–Cl142": 2.09, "Si139–O130": 1.62, "O128–H134": 0.99, "Si139–Cl142": 4.05}, "other_bonds_since_the_reactants": "In109–O130 parted"}, {"state": "the path's end", "is": "no minimum, but the point to which the atoms were dragged", "energy_eV": -0.8, "lengths_Å": {"H134–Cl142": 1.47, "Si139–O130": 1.63, "O128–H134": 1.37, "Si139–Cl142": 4.16}, "other_bonds_since_the_reactants": "In109–O130 parted"}, {"state": "the surface after the step", "is": "a minimum", "lengths_Å": {"Si139–O130": 1.57}, "stiff_vibrations_per_cm": [2075, 2247, 3775], "bonded_neighbours_Å": {"O128": "H138 0.97, In108 2.20, In105 2.34, In115 2.34", "O130": "Si139 1.57, In115 2.13", "Si139": "H141 1.48, H140 1.51, O130 1.57, Cl143 2.12"}, "bader_charges_e": {"O128": -1.33, "O130": -1.52, "Si139": 2.84}, "gap_eV": {"r²SCAN+rVV10": 1.75, "HSE06-D3(BJ)": 2.72}, "band_edges_from_the_vacuum_eV": {"r²SCAN+rVV10": {"highest_filled": -6.01, "lowest_empty": -4.26}, "HSE06-D3(BJ)": {"highest_filled": -6.71, "lowest_empty": -3.99}}, "dipole_e_Å": -0.28, "other_bonds_since_the_reactants": "In104–Cl143 and O128–H138 formed, and In109–O130 and O130–H138 parted"}, {"state": "the leaving gas", "is": "a molecule of HCl", "lengths_Å": {"H134–Cl142": 1.28}, "stiff_vibrations_per_cm": [2972], "bonded_neighbours_Å": {"H134": "Cl142 1.28", "Cl142": "H134 1.28"}, "bader_charges_e": {"H134": 0.3, "Cl142": -0.3}, "homo_lumo_gap_eV": {"r²SCAN+rVV10": 7.8, "HSE06-D3(BJ)": 8.31}}]}, "structures": {"about": "Positions in Å of the reacting groups and the atoms that hold them, with the vacuum along +z. The slab is periodic in its plane, so two bonded atoms may be printed a cell apart. The minima and saddles are r²SCAN+rVV10's.", "the path's start": "In104 2.10 9.12 14.10; In105 5.39 9.40 14.14; In108 7.18 12.40 14.25; In115 3.78 12.59 14.38; O128 5.51 11.48 15.40; O130 2.47 12.10 16.25; H134 5.46 11.30 16.35; H138 2.53 12.89 16.82; Si139 2.31 10.74 17.29; H140 2.12 9.87 15.93; H141 1.01 10.23 17.77; Cl142 2.52 12.09 19.02; Cl143 4.05 9.66 17.69", "the saddle": "In104 2.09 9.10 14.03; In105 5.39 9.42 14.18; In108 7.19 12.40 14.24; In115 3.81 12.61 14.36; O128 5.54 11.50 15.36; O130 2.74 12.15 16.33; H134 5.51 11.59 16.34; H138 3.16 12.87 16.85; Si139 2.90 10.77 17.33; H140 2.03 9.94 16.38; H141 2.15 10.91 18.58; Cl142 4.69 12.39 18.27; Cl143 4.40 9.34 17.49", "the surface after the step": "In104 2.09 9.11 14.01; In105 5.38 9.42 14.14; In108 7.19 12.40 14.23; In115 3.77 12.59 14.48; O128 5.59 11.40 15.37; O130 3.02 11.89 16.35; H138 5.41 11.35 16.32; Si139 1.68 11.43 17.03; H140 0.45 12.00 16.38; H141 1.58 11.64 18.48; Cl143 1.35 9.35 16.82"}, "notes_on_the_results": {"doubts": ["The path's start lies 0.80 eV above the adsorbed complex. No path up to it was converged, so a higher saddle may lie there. Or a much easier way may start from that complex.", "By the surface after the step, O130–H138 parted too. The equation doesn't show that, and the energies include it."]}, "run_times": ["search for the step's paths with the learned potential PET-MAD and D3(BJ) (143 atoms): 9,866 s on 16 vCPUs (AMD EPYC).", "first guesses at the step's saddles with the learned potential PET-MAD and D3(BJ) (143 atoms): 667 s on 16 vCPUs (AMD EPYC).", "searches for saddles and their ends with a learned potential, and not DFT, 2 runs (143 atoms): 54 to 442 s each on one shared H100.", "relaxations with a learned potential, and not DFT, 2 runs (141 to 143 atoms): 30 to 55 s each on one shared H100.", "checks of the proposed structures with the learned potential PET-MAD and D3(BJ), 2 runs (143 atoms): 28 to 73 s each on 8 vCPUs (AMD EPYC, Intel Xeon).", "r²SCAN+rVV10 relaxation in VASP, with the learned potential PET-MAD choosing the steps, 9 runs (138 to 143 atoms): 704 to 3,572 s each on 32 vCPUs (AMD EPYC, Intel Xeon).", "r²SCAN+rVV10 single point in VASP, after a rough start in RPBE, 13 runs (138 to 143 atoms): 558 to 1,490 s each on 32 vCPUs (AMD EPYC, Intel Xeon).", "r²SCAN+rVV10 relaxation of a molecule in VASP, with the learned potential PET-MAD choosing the steps, 2 runs (2 to 5 atoms): 69 to 144 s each on 8 vCPUs (AMD EPYC, Intel Xeon).", "r²SCAN+rVV10 single point of a molecule in VASP, after a rough start in RPBE, 2 runs (2 to 5 atoms): 96 to 125 s each on 8 vCPUs (AMD EPYC, Intel Xeon).", "r²SCAN+rVV10 search for saddles and their ends in VASP, with the learned potential PET-MAD choosing the steps, 2 runs (143 atoms): 38,813 to 44,298 s each on 32 vCPUs (AMD EPYC).", "search for the lowest product with the learned potential PET-MAD and D3(BJ) (143 atoms): 745 s on 16 vCPUs (AMD EPYC).", "relaxations with the learned potential PET-MAD and D3(BJ) (141 atoms): 137 s on 16 vCPUs (AMD EPYC).", "rev-vdW-DF2 single point in VASP, after a rough start in RPBE, 5 runs (138 to 143 atoms): 482 to 696 s each on 16 vCPUs (AMD EPYC, Intel Xeon).", "RPBE single point in VASP, after a rough start in RPBE, 5 runs (138 to 143 atoms): 315 to 621 s each on 16 vCPUs (AMD EPYC, Intel Xeon).", "HSE06-D3(BJ) single point in VASP, after a rough start in RPBE, 5 runs (138 to 143 atoms): 1,513 to 3,305 s each on 32 vCPUs (AMD EPYC, Intel Xeon).", "rev-vdW-DF2 single point of a molecule in VASP, after a rough start in RPBE, 2 runs (2 to 5 atoms): 30 to 38 s each on 8 vCPUs (AMD EPYC, Intel Xeon).", "RPBE single point of a molecule in VASP, after a rough start in RPBE, 2 runs (2 to 5 atoms): 13 to 23 s each on 8 vCPUs (AMD EPYC, Intel Xeon).", "HSE06-D3(BJ) single point of a molecule in VASP, after a rough start in RPBE, 2 runs (2 to 5 atoms): 27 to 33 s each on 8 vCPUs (AMD EPYC).", "r²SCAN+rVV10 force constants by finite differences in VASP, 4 runs (138 to 143 atoms): 10,018 to 25,794 s each on 32 vCPUs (AMD EPYC).", "r²SCAN+rVV10 force constants by finite differences in VASP, 2 runs (2 to 5 atoms): 322 to 984 s each on 8 vCPUs (AMD EPYC, Intel Xeon)."]}